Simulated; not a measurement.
{"formula": "C30H40CoN6", "space_group": "P-1", "property": "effective masses", "method": {"name": "r²SCAN+rVV10 without spin–orbit coupling or phonons, as the bare bands' conductivity masses, averaged over each edge's carriers at 300 K", "program": "The DFT code and BoltzTraP2 26.3.1"}, "notes": ["A carrier's mass is the harmonic mean over directions.", "The distance to the next band is the least at one k-point, among the states within 0.1 eV of the edge.", "A density-of-states mass is that of one band with both spins which would hold as many carriers.", "The moments are held in their order, which a real crystal may have lost at 300 K. Another order, even of nearly the same energy, can halve or double a heavy mass.", "Values are capped at 50 mₑ. A heavier mass is only rough, and the interpolation's noise can make it far too light.", "Coordinates of k are in the reciprocal axes of the conventional cell.", "The remaining notes are on the crystal's structure and ground state.", "Without a U, the gap in r²SCAN+rVV10 of a compound with moments on an open d shell can be several times too narrow.", "r²SCAN+rVV10 can choose the wrong magnetic order, or give one to a crystal that really has none."], "caution": "Some of these results are doubtful; see the notes after them.", "structure": {"cell": {"a": 8.317, "b": 8.553, "c": 10.624, "alpha": 112.76, "beta": 97.89, "gamma": 98.02}, "sites": [["N", "2i", 0.0677, 0.8794, 0.8373], ["N", "2i", 0.1235, 0.8933, 0.0871], ["N", "2i", 0.3835, 0.7062, 0.922], ["H", "2i", 0.0182, 0.356, 0.4742], ["H", "2i", 0.0483, 0.3421, 0.7618], ["H", "2i", 0.0022, 0.4813, 0.1071], ["H", "2i", 0.0055, 0.483, 0.273], ["H", "2i", 0.0964, 0.0246, 0.4223], ["H", "2i", 0.134, 0.8085, 0.5262], ["H", "2i", 0.1437, 0.797, 0.8404], ["H", "2i", 0.1836, 0.6941, 0.6289], ["H", "2i", 0.1957, 0.8167, 0.0326], ["H", "2i", 0.2272, 0.2438, 0.0238], ["H", "2i", 0.2765, 0.4454, 0.661], ["H", "2i", 0.2858, 0.2258, 0.8654], ["H", "2i", 0.305, 0.4351, 1.0016], ["H", "2i", 0.2902, 0.4515, 0.3116], ["H", "2i", 0.3124, 0.3454, 0.4909], ["H", "2i", 0.3195, 0.1258, 0.6256], ["H", "2i", 0.3966, 0.12, 0.2622], ["H", "2i", 0.4283, 0.5556, 0.6062], ["H", "2i", 0.4332, 0.8407, 0.6019], ["H", "2i", 0.4191, 0.947, 0.7778], ["Co", "1a", 0, 0, 0], ["C", "2i", 0.0303, 0.8776, 0.7113], ["C", "2i", 0.0334, 0.5657, 0.219], ["C", "2i", 0.069, 0.0156, 0.3168], ["C", "2i", 0.087, 0.7496, 0.5923], ["C", "2i", 0.1451, 0.9086, 0.2178], ["C", "2i", 0.2133, 0.6556, 0.2649], ["C", "2i", 0.2661, 0.8167, 0.2617], ["C", "2i", 0.316, 0.3016, 0.9783], ["C", "2i", 0.3315, 0.5763, 0.3088], ["C", "2i", 0.373, 0.4287, 0.5996], ["C", "2i", 0.4356, 0.8951, 0.2992], ["C", "2i", 0.4506, 0.1881, 0.6574], ["C", "2i", 0.4829, 0.2975, 0.034], ["C", "2i", 0.4972, 0.0661, 0.295], ["C", "2i", 0.4999, 0.3471, 0.6513]], "relaxed_in": "r²SCAN+rVV10", "starting_structure": "a measured one from the Crystallography Open Database"}, "values": {"electron_mass_mₑ": "over 50", "electron_masses_by_direction_mₑ": {"at 19° from b": "over 50", "at 4° from [111]": "over 50", "at 15° from [10−1]": "over 50"}, "electron_density_of_states_mass_mₑ": 9.7, "effective_density_of_conduction_states_at_300_K_per_cm3": 7.6e+20, "conduction_bottom_at": "zone-boundary point k = (0, 0.5, −0.5)", "distance_to_the_next_conduction_band_of_its_spin_eV": 0.87, "distance_to_the_conduction_bottom_of_the_other_spin_eV": 0.88, "hole_mass_mₑ": "over 50", "hole_masses_by_direction_mₑ": {"at 4° from [011]": 47, "at 19° from [1−11]": "over 50", "at 10° from the normal to the bc plane": "over 50"}, "hole_density_of_states_mass_mₑ": 9.8, "effective_density_of_valence_states_at_300_K_per_cm3": 7.7e+20, "valence_top_at": "zone-boundary point k = (0, 0, 0.5)", "distance_to_the_next_valence_band_of_its_spin_eV": 0.09, "distance_to_the_valence_top_of_the_other_spin_eV": 0.34}, "ground_state": {"method": "r²SCAN+rVV10", "program": "dft", "energy_above_hull_meV_per_atom": 121, "magnetic_order": "ferromagnetic", "kind_of_order_is_decided_in_this_method": false}, "notes_on_the_results": {"notes": ["Electrons, whose edge lies at the zone-boundary point k = (0, 0.5, −0.5): 56 mₑ at 19° from b, 98 at 4° from [111] and 600 at 15° from [10−1], with a harmonic mean of 100. Their density-of-states mass, that of one band with both spins which would hold as many carriers as all their valleys do, is 9.71 mₑ. At the edge's own wavevector, the next band of its spin lies 0.96 eV higher. Among the states within 0.1 eV of the edge, that vertical distance falls to about 0.87 eV. The other spin's edge lies about 0.88 eV higher.", "Holes, whose edge lies at the zone-boundary point k = (0, 0, 0.5): 46.6 mₑ at 4° from [011], 310 at 19° from [1−11] and 740 at 10° from the normal to the bc plane, with a harmonic mean of 120. Their density-of-states mass, that of one band with both spins which would hold as many carriers as all their valleys do, is 9.77 mₑ. At the edge's own wavevector, the next band of its spin lies 0.13 eV lower. Among the states within 0.1 eV of the edge, that vertical distance falls to about 0.09 eV. The other spin's edge lies about 0.34 eV lower.", "HSE06 puts the valence top at zone-boundary point k = (0.5, 0, −0.5), so the holes' masses may differ from these.", "The gap of these bands, 1.68 eV, is well under HSE06's, 3.77, but HSE06 can overstate the gaps of such compounds, so either may be the nearer.", "The remaining notes are on the crystal's structure and ground state.", "Its volume ends 7% smaller than in the measured structure from which it began. The calculation leaves out thermal and zero-point expansion.", "The magnetic order is undecided, since the lowest states are too close to rank with confidence. The spins lie 8.3 Å or more apart and hardly couple, so they would be paramagnetic at all but the lowest temperatures."], "on_the_method": {"known_error": "We have no test on magnets or on crystals of molecules or on bands as narrow as its electrons' and holes', whose masses depend strongly on the functional, and whose real carriers often hop as small polarons."}}, "run_times": {"this_property": ["r²SCAN+rVV10 single point with band energies, 4 runs (77 atoms, 72 k-points, spin-polarised): from 65 s (bands at 40 k-points) to 6.3 min (bands at 320 k-points) on 16 vCPUs, summing to 14 min.", "BoltzTraP2, band interpolation and Boltzmann transport (77 atoms, 4 bands, 42 irreducible k-points): 2 s on 4 vCPUs (AMD EPYC).", "Together these used 3.7 vCPU-hours."]}}